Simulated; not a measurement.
{"formula": "Sc2CuAg", "space_group": "P4/mmm", "property": "electric field gradients and quadrupole couplings", "method": {"name": "r²SCAN", "program": "dft", "known_error": "In our tests on 74 crystals, 83 quadrupole couplings of various elements lay typically 10% from the measured ones, and within 25% four times in five, though small ones can be far off."}, "notes": ["The gradients are for atoms at rest. Vzz is the tensor's principal value of largest size. A coupling is the size of eQVzz/h, for the isotope's tabulated quadrupole moment Q (Stone, IAEA, INDC(NDS)-0833, 2021)."], "caution": "Some of these results are doubtful; see the notes after them.", "structure": {"cell": {"a": 4.71, "c": 3.34}, "sites": [["Sc", "2e", 0, 0.5, 0.5], ["Cu", "1a", 0, 0, 0], ["Ag", "1c", 0.5, 0.5, 0]], "relaxed_in": "r²SCAN", "starting_structure": "a calculated one from the Alexandria database"}, "values": {"sites": {"Sc": {"Vzz_1e21_V_per_m2": 0.19, "asymmetry": 0.87, "isotope": "45Sc", "quadrupole_coupling_size_MHz": 1.01, "highest_NQR_line_MHz": 0.199}, "Cu": {"Vzz_1e21_V_per_m2": -0.29, "asymmetry": 0.0, "Vzz_axis": "along c", "isotope": "63Cu", "quadrupole_coupling_size_MHz": 1.53, "highest_NQR_line_MHz": 0.765}, "Ag": {"Vzz_1e21_V_per_m2": 0.64, "asymmetry": 0.0}}}, "ground_state": {"method": "r²SCAN", "program": "dft", "energy_above_hull_meV_per_atom": 27, "magnetic_order": "none"}, "notes_on_the_results": {"notes": ["At Cu, a coarser mesh of k-points changes the gradient by 6%.", "By Löwdin's projections, Cu's d orbitals hold 9.70 electrons, and dxy + dx²−y² − (dxz + dyz)/2 − dz² is 0.00, with z along the axis of Vzz. These counts move charge from anions to cations, so they compare only between sites with like neighbours, and to about 0.03 electron. A positive imbalance makes Vzz more positive, but uneven p orbitals, which aren't counted, often outweigh it.", "At Sc and Ag, a coarser mesh of k-points may change the gradient by up to a quarter, or by 0.04 × 10²¹ V/m² where it is small.", "Where the asymmetry is near 1, Vzz's sign and axis say little.", "The remaining notes are on the crystal's structure and ground state.", "Another structure of this formula, one from Alexandria in space group P4/mmm too but with its atoms arranged differently, lies 26 meV per atom below the crystal."]}, "run_times": {"this_property": ["r²SCAN single point with electric field gradients (4 atoms, 13,294 k-points): 16 s on 16 vCPUs (AMD EPYC).", "r²SCAN single point with electric field gradients (4 atoms, 5,400 k-points): 61 s on 4 vCPUs (Intel Xeon).", "r²SCAN single point (4 atoms, 2,744 k-points): 36 s on 4 vCPUs (Intel Xeon).", "Together these used 11 vCPU-minutes."]}}